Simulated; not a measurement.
{"formula": "Cu2InGaO4", "space_group": "P-3m1", "property": "point defect", "of": {"defect": "Sn on In's site"}, "method": {"name": "r²SCAN supercell at one k-point, searched from several starting structures in PBEsol, corrected for its size, and set against HSE06's band edges", "program": "VASP 6.6.1, with our DFT code for the band edges and the permittivity, and pydefect 0.10.1 for the correction"}, "notes": ["Charges from +1 to −1 were calculated, in a supercell of 96 atoms whose images lie 10.9 Å apart. There, at one mean-value k-point, away from Γ, VASP relaxed nine defect structures with PBEsol, and then, with r²SCAN, the best at each charge that the defect held. A relaxation stops, often at its first step in the second functional, once it is predicted to gain under 4 meV more in the first or 8 meV in the second, and that gain is counted. One that runs out of steps may have up to 50 meV left. The size correction (after Kumagai and Oba) uses a static permittivity of 6.7 to 11.0 by axis.", "Only the nearest neighbours are listed, so longer bonds may be left out.", "The remaining notes are on the crystal's structure and ground state.", "r²SCAN binds monovalent Cu in oxides too weakly against divalent Cu and the metal, by about 0.1 eV for each Cu atom in our test against measurement. So it makes Cu₂O unstable against CuO and Cu, though the real one is stable.", "r²SCAN puts Cu's and Ag's filled d levels too high, so such a compound's gap is typically 0.8 to 1.5 eV too narrow, and can close."], "caution": "Some of these results are doubtful; see the notes after them.", "values": {"host_band_gap_eV": 1.86, "stable_charges": [1, 0], "transition_levels": [{"charges": "+1/0", "above_valence_band_eV": 1.79, "below_conduction_band_eV": 0.08, "kind": "shallow donor"}], "formation_energy_with_fermi_level_at_valence_band_top_eV": {"+1": -0.46, "0": 1.32}, "formation_energy_with_fermi_level_in_mid_gap_eV": 0.47, "growth_for_these_energies": {"favours_the_defect": "most", "chemical_potentials_from_elements_at_0_K_eV": {"Sn": -2.52, "In": -2.31}, "in_equilibrium_with": ["the phases into which the crystal would decompose, in its place", "elemental Cu", "solid CuO from the Materials Project", "solid In₂O₃ from the Materials Project", "solid SnO₂ from the Materials Project"]}}, "structure": {"cell": {"a": 3.132, "c": 11.548}, "sites": [["Cu", "2d", "1/3", "2/3", 0.2584], ["In", "1a", 0, 0, 0], ["Ga", "1b", 0, 0, 0.5], ["O", "2d", "1/3", "2/3", 0.0992], ["O", "2d", "1/3", "2/3", 0.4177]], "relaxed_in": "r²SCAN", "starting_structure": "a calculated one from the Open Quantum Materials Database"}, "ground_state": {"method": "r²SCAN", "program": "our DFT code", "energy_above_hull_meV_per_atom": 66, "magnetic_order": "none"}, "notes_on_the_results": {"notes": ["Aligned by the mean electrostatic potential, HSE06's valence-band top lies 0.80 eV below r²SCAN's, and its conduction-band bottom 0.24 eV above r²SCAN's, whose gap is 0.83 eV with the supercell's settings. Unless it is said below, a deep level stays put while those edges move, so its depth changes by that edge's shift.", "The level (+1/0) is shallow: no deeper state of its electron was found by a search that began in PBEsol, and a hydrogen-like model with a calculated band mass of 0.48 free-electron masses binds it by roughly 0.075 eV.", "At a charge of +1, it has 6 O at 2.06 Å, where In had 6 O at 2.14 Å.", "These energies put the crystal 66 meV per atom above its competing phases of other formulas, so it is taken as level with them, which narrows the chemical potentials' range or fixes them.", "At a charge of −1 the extra electrons spread widely from each of the search's usual starting structures that settled in PBEsol, whose conduction band lies too low. So three distorted starting structures were relaxed again at a k-point where that band lies 0.85 eV higher. None gave a settled structure with those electrons localised in the gap. A DX centre isn't ruled out.", "O₂ is taken as no richer than at 1000 K and 1 bar, and all else is at 0 K. With the Fermi level less than 0.46 eV above the valence-band top its energy is below zero, so it would form until it had pushed the Fermi level back. No growth is in equilibrium with so unstable a crystal. Its own atoms' chemical potentials are on average 0.07 eV higher than those that are used, and one element's may be many times that, which would shift the formation energies, but not the levels."], "on_the_method": {"known_error": "Twenty donors' levels were 0.15 eV from measured ones on average, but the seven deeper than 0.1 eV were 0.4 off and the worst 1.4; formation energies were 0.5 eV off for Schottky and Frenkel pairs, nearly all in halides, and a like calculation of neutral oxygen vacancies was 0.8 eV off."}}, "run_times": {"this_property": ["Our DFT code, r²SCAN single point (8 atoms, 144 k-points): 7 s on 4 vCPUs (Intel Xeon Platinum 8488C).", "Our DFT code, HSE06 single point with band energies (8 atoms, 225 k-points, bands at 3 k-points): 48 s on 16 vCPUs (AMD EPYC).", "Our DFT code, r²SCAN single point with band energies (8 atoms, 225 k-points, bands at 4 k-points): 7 s on 4 vCPUs (AMD EPYC).", "Our DFT code, r²SCAN DFPT Γ-point phonons, permittivity and Born charges with their ground state (8 atoms, 225 k-points, further k-points of its own for the field's response): 33 s on 16 vCPUs (AMD EPYC).", "pydefect, finite-size charge corrections, 8 runs: 2 to 3 s each on 4 vCPUs, summing to 19 s.", "Its runs, timed or not, include those on the perfect crystal, and any on an element, but not those behind its hull of competing phases."]}}